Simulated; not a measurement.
{"formula": "NaTlMnI6", "space_group": "P312", "property": "relaxed structure and formation energy", "method": {"name": "r²SCAN+U+rVV10 (U = 1.7 eV on Mn)", "program": "dft", "known_error": "On oxides and halides with a U in our tests, it missed measured formation enthalpies by 0.03 eV per atom and volumes by 2% on average. Its competing phases and elements may have used any of our builds. Put on one zero, their energies agreed within 0.13 meV per atom in nine of ten, but about one magnetic run in fifty ended in another state."}, "notes": ["A learned potential took the relaxation's first steps, and DFT finished it. No distortion of lower symmetry was looked for, except any that an order of spins or orbitals brings, so the crystal may be unstable against one.", "The hull is built from a list of measured and predicted phases of these elements, in the same method. Most of those were relaxed by a learned potential and then loosely by DFT, which in a few left the potential's cell as it was.", "The energies of the metals with a U, and of O₂, F₂ and Cl₂, each have a shift that is fitted to measured formation enthalpies.", "The formation energy is relative to bcc Na, hcp Tl, Mn's fitted energy and solid I₂.", "Our list of phases has no other structure of this formula, so none was compared.", "r²SCAN+U+rVV10 can choose the wrong magnetic order, or give one to a crystal that really has none."], "caution": "Some of these results are doubtful; see the notes after them.", "values": {"formation_energy_eV_per_atom": -0.655, "energy_above_hull_meV_per_atom": 125, "band_gap_eV": 0.0, "states_at_fermi_level_per_eV_per_atom": 0.06, "unenhanced_sommerfeld_coefficient_mJ_per_K2_per_mol_of_atoms": 0.13, "density_g_per_cm3": 5.33, "volume_Å3_per_atom": 36.13, "magnetic_order": "antiferromagnetic", "kind_of_order_is_decided_in_this_method": true, "net_moment_μB_per_formula_unit": 0.0, "formation_energy_with_spin_orbit_eV_per_atom": -0.647, "band_gap_with_spin_orbit_eV": 0.0, "states_at_fermi_level_with_spin_orbit_per_eV_per_atom": null, "dimensions_of_bonding": 3, "is_polar": false, "nearest_neighbours_Å": {"Mn–I": 2.9, "Tl–I": 3.05, "Na–I": 3.07}, "neighbours": {"Na": "6 I at 3.07 Å [NaI₆ octahedron, angles 85 to 92°]", "Tl": "6 I at 3.05 Å [TlI₆ octahedron, angles 84 to 93°]", "Mn": "6 I at 2.90 Å [MnI₆ octahedron]", "I": "1 Mn at 2.90 Å, 1 Tl at 3.05 Å and 1 Na at 3.07 Å"}, "lowest_mixture_of_other_formulas": [{"formula": "TlI3", "space_group": "Pnma", "share_of_atoms": 0.444, "formation_energy_eV_per_atom": -0.383, "structure_is_from": "the Materials Project"}, {"formula": "MnI2", "space_group": "P-3m1", "share_of_atoms": 0.333, "formation_energy_eV_per_atom": -0.848, "structure_is_from": "the Materials Project"}, {"formula": "NaI", "space_group": "Fm-3m", "share_of_atoms": 0.222, "formation_energy_eV_per_atom": -1.472, "structure_is_from": "the Materials Project"}], "energy_above_that_mixture_meV_per_atom": 125}, "structure": {"cell": {"a": 7.446, "c": 6.773}, "sites": [["Na", "1a", 0, 0, 0], ["Tl", "1d", "1/3", "2/3", 0.5], ["Mn", "1e", "2/3", "1/3", 0], ["I", "6l", 0.3509, 0.0176, 0.748]], "relaxed_in": "r²SCAN+U+rVV10 (U = 1.7 eV on Mn)", "before_relaxation": {"source": "a calculated one from the Alexandria database", "space_group": "P312", "cell": {"a": 7.757, "c": 7.2}, "sites": [["Na", "1a", 0, 0, 0], ["Tl", "1d", "1/3", "2/3", 0.5], ["Mn", "1e", "2/3", "1/3", 0], ["I", "6l", 0.3775, 0.0558, 0.7792]]}}, "notes_on_the_results": {"notes": ["The values with spin–orbit coupling rest on a further run, with no atom moved and the spins started along c. All the others leave it out. The states vary steeply with energy near the Fermi level, so their average can be far from the density at that level itself.", "The states at the Fermi level are averaged over about 0.1 eV. Its bands overlap so little that this average may be what gives it most of them, so they and the Sommerfeld coefficient are only rough.", "Through its 6 I, Na shares edges with 3 Mn, and corners with 6 Tl. Through its 6 I, Tl shares corners with 6 Na and 6 Mn. Through its 6 I, Mn shares edges with 3 Na, and corners with 6 Tl.", "Occupations of the d shells' natural orbitals, out of 1 for each spin, with U = 1.7 eV on Mn: Mn, majority 1.00 × 3, 0.98 × 2 and minority 0.11 × 2, 0.03 × 3.", "The electrons with a U may settle in several states, and this is the lowest that a search found in this cell.", "Any gap is under 0.05 eV, as the valence and conduction bands touch or nearly do. They are at most 0.01 eV apart.", "With spin–orbit coupling it has no gap, as the valence and conduction bands touch. Without it there is none, as they touch.", "The crystal comes out as a metal with its U, which suits insulators: a U favours moments, and an order of charges or orbitals that would open a gap can be missed."]}, "run_times": {"relaxation_and_ground_state": ["The learned potential PET-OMat, first guess at the structure, which DFT may not use (9 atoms): 10 s on 4 vCPUs (Intel Xeon).", "r²SCAN+U+rVV10 single point, 10 runs (spin-polarised): from 17 s to 40 s (both of those: 9 atoms, 36 k-points) on 4 vCPUs (Intel Xeon), summing to 4.9 min.", "r²SCAN+U+rVV10 single point, 4 runs (18 atoms, 48 k-points, spin-polarised, light settings): 18 to 47 s each on 16 vCPUs (Intel Xeon), summing to 1.9 min.", "r²SCAN+U+rVV10 search for the lowest filling of the orbitals, 2 runs (spin-polarised, light settings): 23 s (9 atoms, 2×2×2 k-mesh) and 75 s (18 atoms, 6 k-points) on 4 vCPUs (Intel Xeon).", "r²SCAN+U+rVV10 relaxation, 4 runs (spin-polarised): from 34 s (9 atoms, 384 k-points, 2 steps) to 2.8 min (18 atoms, 192 k-points, 3 steps) on 16 vCPUs (Intel Xeon), summing to 4.7 min.", "r²SCAN+U+rVV10 single point with band energies, 2 runs (18 atoms, 192 k-points, spin-polarised): 3.3 min (bands at 20 k-points) and 5.6 min (bands at 111 k-points) on 16 vCPUs (Intel Xeon).", "r²SCAN+U+rVV10 single point with density of states (18 atoms, 36 k-points, 288-point k-mesh for the density of states, spin-polarised): 3.0 min on 16 vCPUs (Intel Xeon).", "r²SCAN+U+rVV10+SOC single point with density of states (18 atoms, 36 k-points, 288-point k-mesh for the density of states): 12 min on 32 vCPUs (Intel Xeon).", "r²SCAN+U+rVV10+SOC single point with band energies (18 atoms, 36 k-points, bands at 14 k-points): 1.8 min on 16 vCPUs (Intel Xeon).", "Together these used 12 vCPU-hours."]}}